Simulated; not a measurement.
{"formula": "Tl3AsSe3", "space_group": "R3m", "property": "relaxed structure and formation energy", "method": {"name": "r²SCAN+rVV10", "program": "our DFT code", "known_error": "On compounds with a large volume per atom in our tests, it missed measured formation enthalpies by 0.06 eV per atom and volumes by 1.7% on average. Its competing phases and elements may have used any of our builds. Put on one zero, their energies agreed within 0.13 meV per atom in nine of ten, but about one magnetic run in fifty ended in another state."}, "notes": ["A learned potential took the relaxation's first steps, and DFT finished it. No distortion of lower symmetry was looked for, except any that an order of spins or orbitals brings, so the crystal may be unstable against one.", "The values with spin–orbit coupling rest on a further run, with no atom moved. All the others leave it out. In our tests on six compounds, our DFT code and VASP differed by 0.01 eV per atom on average in the coupling's effect on the formation energy.", "The hull is built from a list of measured and predicted phases of these elements, in the same method. Most of those were relaxed by a learned potential and then loosely by DFT, which in a few left the potential's cell as it was.", "Without spin–orbit coupling, which lowers free atoms of Tl, Pb, Bi and Po, the cohesive energy is too high.", "The formation energy is relative to hcp Tl, grey As and trigonal Se.", "Without spin–orbit coupling, a narrow gap in r²SCAN+rVV10 of a compound of Sb, Te, Hg or Tl can be too wide as well as too narrow."], "values": {"formation_energy_eV_per_atom": -0.369, "energy_above_hull_meV_per_atom": 0, "cohesive_energy_eV_per_atom": 2.97, "band_gap_eV": 0.74, "gap_is_direct": true, "least_direct_gap_eV": 0.74, "density_g_per_cm3": 7.63, "volume_Å3_per_atom": 28.76, "magnetic_order": "none", "formation_energy_with_spin_orbit_eV_per_atom": -0.315, "band_gap_with_spin_orbit_eV": 0.66, "least_direct_gap_with_spin_orbit_eV": 0.66, "dimensions_of_bonding": 3, "is_polar": true, "nearest_neighbours_Å": {"As–Se": 2.4, "Tl–Se": 3.15}, "neighbours": {"Tl": "5 Se (1 at 3.15, 2 at 3.16 and 2 at 3.50 Å) [1 more Se at 3.96 Å]", "As": "3 Se at 2.40 Å [AsSe₃ trigonal pyramid]", "Se": "1 As at 2.40 Å and 5 Tl (1 at 3.15, 2 at 3.16 and 2 at 3.50 Å)"}, "shortest_distances_of_other_pairs_Å": {"Tl–As": 3.66, "Tl–Tl": 3.82}, "lowest_mixture_of_other_formulas": [{"formula": "TlAsSe2", "space_group": "P2_1/c", "share_of_atoms": 0.571, "formation_energy_eV_per_atom": -0.285, "structure_is_by_analogy": true}, {"formula": "Tl2Se", "space_group": "P31m", "share_of_atoms": 0.429, "formation_energy_eV_per_atom": -0.424, "structure_is_by_analogy": true}], "energy_above_that_mixture_meV_per_atom": -24}, "measured": ["The measured melting point is 584 K, by quenching and thermal analysis (Roland et al., Technical Report AFML-TR-75-172, 1975).", "The measured refractive index is 3.141, for light of 5.26 μm polarised along c (quoted by Durvasula and Murarka, GACIAC HB-84-01, 1984).", "The measured refractive index is 3.321, for light of 5.26 μm polarised in the basal plane (quoted by Durvasula and Murarka, GACIAC HB-84-01, 1984).", "The measured elastic constants are C₁₁ = 33.9 GPa, C₃₃ = 37.2 GPa and C₄₄ = 8.15 GPa, from the speed of sound, on a single crystal (Roland et al., Technical Report AFML-TR-75-172, 1975).", "Measured: band gap 1.3 eV.", "Measured: density 7.83 g/cm³.", "Measured: density 7.7 g/cm³.", "Measured: volume 28.50 Å³/atom (diffraction)."], "structure": {"cell": {"a": 9.901, "c": 7.114}, "sites": [["Tl", "9b", 0.1287, 0.8713, 0], ["As", "3a", 0, 0, 0.5905], ["Se", "9b", 0.1257, 0.8743, 0.4427]], "relaxed_in": "r²SCAN+rVV10", "before_relaxation": {"source": "a calculated one from the Materials Project", "space_group": "R3m", "cell": {"a": 10.11, "c": 7.133}, "sites": [["Tl", "9b", 0.1321, 0.8679, 0], ["As", "3a", 0, 0, 0.5914], ["Se", "9b", 0.1235, 0.8765, 0.4455]]}}, "notes_on_the_results": {"notes": ["Through its 5 Se, Tl shares edges with 4 Tl and 1 As, and corners with 12 Tl (Tl–Se–Tl 66 to 148°) and 3 As. Through its 3 Se, As shares edges with 3 Tl, and corners with 9 Tl.", "Another structure of this formula, one built by analogy with a form of Tl₃SbSe₃, in space group P2_13, lies 5 meV per atom below the crystal, which counts as a tie, and has nearly the same volume.", "The relaxed crystal is itself among the listed phases, one from the Materials Project, and the Materials Project or the COD lists a sample in its space group.", "No moments survive from a start with parallel spins.", "The band gap is direct, at the zone-boundary point k = (0, 1, 0.5). Here k is in the reciprocal axes of the conventional cell."]}, "run_times": {"relaxation_and_ground_state": ["Our DFT code, r²SCAN+rVV10 single point, 2 runs (7 atoms): 8 s (4×4×4 k-mesh) and 12 s (54 k-points, spin-polarised) on 4 vCPUs (AMD EPYC).", "Our DFT code, r²SCAN+rVV10 relaxation (7 atoms, 100 k-points, 9 steps): 25 s on 4 vCPUs (AMD EPYC).", "Our DFT code, r²SCAN+rVV10 relaxation (7 atoms, 6×6×6 k-mesh, 4 steps): 9 s on 16 vCPUs (AMD EPYC).", "Our DFT code, r²SCAN+rVV10 single point with band energies (7 atoms, 5×5×5 k-mesh, bands at 103 k-points): 8 s on 16 vCPUs (AMD EPYC).", "Our DFT code, r²SCAN+rVV10 single point with band energies (7 atoms, 5×5×5 k-mesh, bands at 17 k-points): 11 s on 4 vCPUs (AMD EPYC).", "Our DFT code, r²SCAN+rVV10+SOC single point with band energies (7 atoms, 4×4×4 k-mesh, bands at 9 k-points): 9 s on 16 vCPUs (AMD EPYC).", "Together these used 11 vCPU-minutes."]}}